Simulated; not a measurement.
{"formula": "CaAl4O7", "space_group": "C2/c", "property": "core-level shift in X-ray photoemission", "of": {"line": "Ca 2p", "reference": "calcium, in space group 225"}, "method": {"name": "r²SCAN without spin–orbit coupling, with a core electron taken out of one atom in a supercell of 48 atoms, and the valence electrons relaxed (ΔSCF). Our own script subtracts the reference crystal's result", "program": "VASP 6.6.1, with our DFT code and pydefect 0.10.1 for a charged supercell's images", "known_error": "In our tests on 16 lines of oxides with a gap, 11 shifts were 0.4 to 1.5 eV above the measured ones, by 1.1 on average, and the others, which were Ti's and those of the narrow-gap Bi₂O₂Se, were up to 0.8 below them."}, "notes": ["The hole leaves the supercell charged. The screening part includes a correction of +0.91 eV for its periodic images, with the electrons' permittivity of 2.6 to 2.8 that our DFT code gives in r²SCAN.", "Counted from the valence band's top, as the known error's measurements of such crystals are too, a shift tells as much of that top as of the atom's charge. Counted from the Fermi level, as most spectra are, the line would lie higher by up to that top's real distance from the conduction band. The top is r²SCAN's, whose error differs between kinds of state, so a small shift between two crystals with unlike tops may be the functional's.", "A positive shift is a higher binding energy than the reference's. The initial-state part is from the level's depth in the ground state, and the screening part is positive where the hole is screened less well than in the reference. Satellites, vibrations and surfaces are left out.", "The level's depth is from the crystal's own cell, and the screening part from two runs of the supercell with the same settings, with the hole and without. There the hole's atom is a species of its own, and the others may have softer PAW files.", "The reference was calculated at its measured structure.", "The remaining notes are on the crystal's structure and ground state.", "The gap in r²SCAN is typically 20 to 30% too narrow, by our tests."], "values": {"binding_energy_from_the_valence_band_top_eV": 344.68, "binding_energy_shift_eV": -1.52, "initial_state_part_eV": -4.71, "screening_part_eV": 3.19, "counted_from": "the valence band's top", "reference_counted_from": "the Fermi level"}, "structure": {"cell": {"a": 12.856, "b": 8.875, "c": 5.449, "beta": 106.51}, "sites": [["Ca", "4e", 0, 0.1937, 0.25], ["Al", "8f", 0.1204, 0.4405, 0.7443], ["Al", "8f", 0.1632, 0.0861, 0.8038], ["O", "4e", 0, 0.468, 0.25], ["O", "8f", 0.1153, 0.0533, 0.0689], ["O", "8f", 0.1185, 0.2549, 0.6488], ["O", "8f", 0.1929, 0.4435, 0.0809]], "relaxed_in": "r²SCAN", "starting_structure": "a measured one from the Crystallography Open Database"}, "ground_state": {"method": "r²SCAN", "program": "our DFT code", "energy_above_hull_meV_per_atom": 2, "magnetic_order": "none"}, "run_times": {"this_property": ["Our DFT code, r²SCAN DFPT permittivity and Born charges with their ground state (24 atoms, 36 k-points): 2.4 min on 16 vCPUs (AMD EPYC).", "pydefect, image-charge correction: 2 s on 4 vCPUs (Intel Xeon).", "Its runs, timed or not, include those on its reference."]}}